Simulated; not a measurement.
{"formula": "CsNa2BiBr6", "space_group": "R3", "property": "refractive index and optical absorption", "method": {"name": "r²SCAN with spin–orbit coupling, by independent particles, with the shift that would give HSE06's gap without the coupling, and without excitons, local fields or phonons", "program": "dft", "known_error": "In our tests it missed 15 measured gaps of compounds of Tl, Pb or Bi by 0.4 eV on average, mostly too low, and eight refractive indices were 4% too high."}, "notes": ["Each transition is smeared by 0.1 eV, which limits how well an onset is placed.", "The remaining notes are on the crystal's structure and ground state.", "Without spin–orbit coupling, the gap in r²SCAN+rVV10 of a compound of Pb, Bi or Po can be far wider than the real one, as it is in PbTe and Bi₂Te₃.", "With spin–orbit coupling a gap in r²SCAN+rVV10 is usually too narrow, so it needn't be nearer the real one than the gap without."], "structure": {"cell": {"a": 7.577, "c": 20.575}, "sites": [["Cs", "3a", 0, 0, 0], ["Na", "3a", 0, 0, 0.2132], ["Na", "3a", 0, 0, 0.7376], ["Bi", "3a", 0, 0, 0.5455], ["Br", "9b", 0.0007, 0.334, 0.4735], ["Br", "9b", 0.1232, 0.7809, 0.3021]], "relaxed_in": "r²SCAN+rVV10", "starting_structure": "a calculated one from the Alexandria database"}, "values": {"refractive_index_at_long_wavelengths": 1.95, "electronic_permittivity": 3.79, "refractive_index_at_589_nm": 2.06, "birefringence_at_long_wavelengths": 0.001, "birefringence_at_589_nm": 0.001, "abbe_number": 9.6, "onset_of_direct_absorption_at_1_per_μm_eV": 3.26, "onset_above_band_gap_eV": 0.03, "onset_of_direct_absorption_at_10_per_μm_eV": 3.3, "direct_absorption_at_589_nm_per_μm": 0, "efficiency_of_an_ideal_solar_cell_0.5_μm_thick_by_direct_absorption_percent": 2.5}, "ground_state": {"method": "r²SCAN+rVV10", "program": "dft", "energy_above_hull_meV_per_atom": 43, "magnetic_order": "none"}, "notes_on_the_results": {"notes": ["Every transition is moved up by 0.49 eV, which without the coupling would make the least direct gap 4.47 eV, as in HSE06. The coupling narrows r²SCAN's least direct gap by 1.21 eV, to 2.77 eV, which the shift makes 3.26 eV. It narrows r²SCAN's band gap by 1.16 eV, and the same change turns the 4.39 eV in HSE06 into 3.23 eV.", "Up to 10 eV, the mean ε₂, smoothed by 0.1 eV, has peaks of 3.9 at 3.5 eV, 2.8 at 4.4 eV, 3.2 at 5.3 eV and 4.1 at 6.2 eV.", "Without the coupling, by the same functional and shift, absorption would reach 1 per μm at 4.47 eV, which is 0.08 eV above its band gap of 4.39 eV; the index at 589 nm would be 1.98; the Abbe number would be 16.7; a film's efficiency would be 0.0%."]}, "run_times": {"this_property": ["r²SCAN single point, 2 runs (10 atoms): 5 s (3×3×3 k-mesh) and 16 s (5×5×5 k-mesh) on 4 vCPUs (AMD EPYC).", "r²SCAN single point with band energies, 3 runs (10 atoms, 3×3×3 k-mesh): from 16 s (bands at 45 k-points) to 37 s (bands at 52 k-points) on 4 vCPUs (AMD EPYC), summing to 82 s.", "HSE06 single point with band energies (10 atoms, 16 k-points, bands at 6 k-points): 14 s on 16 vCPUs (AMD EPYC).", "r²SCAN+SOC single point with band energies (10 atoms, 3×3×3 k-mesh, with a search for the band edges over many further k-points): 9 s on 16 vCPUs (Intel Xeon).", "r²SCAN+SOC single point with independent-particle optics (10 atoms, 4×4×4 k-mesh, 12×12×12 k-mesh for the optics, 202 bands): 8.5 min on 16 vCPUs (Intel Xeon).", "r²SCAN single point with independent-particle optics (10 atoms, 4×4×4 k-mesh, 12×12×12 k-mesh for the optics, 101 bands): 91 s on 16 vCPUs (Intel Xeon).", "r²SCAN single point with independent-particle optics (10 atoms, 4×4×4 k-mesh, 101 bands, k·p interpolation between the k-points): 28 s on 4 vCPUs (AMD EPYC).", "Together these used 2.9 vCPU-hours."]}}